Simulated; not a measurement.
{"fragment": "SiHCl3", "formula": "SiHCl3", "face": "TaSi₂(10-12)", "about": "Part of a network of reactions for the thermal atomic layer deposition of TaSi2 on itself. The slab was cut from the crystal at rev-vdW-DF2's lattice (a = 4.800, c = 6.586 Å), and is 7.6 Å thick, with its lowest 52% of atoms held and Si outermost. In rev-vdW-DF2 it had the lowest surface energy of 24 endings of 6 low-index faces that aren't polar, each in its smallest cell, at chemical potentials midway between those of the film's equilibria with its two neighbouring solids. In rev-vdW-DF2's tests of this slab with Cl, CO and an adatom, a finer k-mesh than the energies' moved an energy of adsorption by up to 0.009 eV (0.6%), a wider cell (where the site was the same) by 0.01 eV (0.7%), and more held layers by 0.06 eV (3.8%), where the percentages are of those energies' mean size.", "method": "Plane-wave PAW DFT. rev-vdW-DF2 made the structures and vibrations, from starts that learned potentials proposed, and r²SCAN+rVV10, optB88-vdW and RPBE are single points on those structures. optB88-vdW is close kin to rev-vdW-DF2, so their agreement shows little, and RPBE has no dispersion, so it binds large fragments too weakly. A star marks what is adsorbed. Each fragment is alone in its cell on a clean face, where a film that grows is crowded and rough. Energies are electronic, with no zero-point energy unless they say so. The slab is Ta27Si60, with its lowest 45 atoms held, in a cell of 1.53 nm² by 25 Å, with a dipole correction. Its k-mesh is 2×2 shifted for structures and 3×3 shifted for energies, which are extrapolated from a Gaussian smearing of 0.2 eV. Each energy had a search for lower electronic states. rev-vdW-DF2's also tested for a magnet, and the other methods have spin only where it found one. Free molecules and solids were relaxed in rev-vdW-DF2 too, in cells and meshes of their own, and each method has one cutoff for them and the slab. Atoms count as bonded within 1.22 times the sum of their covalent radii plus 0.1 Å, and hollows of different stacking aren't told apart. Wavenumbers are with the slab held still, so by the reduced mass the stretch of a bond to one of its atoms is too low, by up to about half where that atom is much the lighter.", "search": "The learned potential PET-MAD relaxed 112 starts, which were made by bringing the free molecule down onto the face, so a form that lies behind a barrier isn't among them. It then tried 64 changes to the lowest. Another learned potential relaxed 144 more starts. DFT relaxed 5 of the proposed structures.", "known_errors": ["Against 9 binding energies of H, O and small molecules on Ru, Rh and Ir, derived from measurements, the mean absolute error was 0.33 eV (29% of the mean size) in rev-vdW-DF2, 0.49 (43%) in r²SCAN+rVV10, 0.33 (29%) in optB88-vdW and 0.29 (25%) in RPBE. In rev-vdW-DF2, all of them were too strong. RPBE's error is mostly that of NH₃ and two alkanes, which it binds too weakly or not at all. In rev-vdW-DF2, 7 differences between them of over 0.2 eV (0.61 on average) were 25% off, and 100% had the right sign. So rev-vdW-DF2 missed our pass mark (0.2 eV and 25%, with differences under 50% off and 85% right in sign). Trends between faces are barely tested. No measured case had a halogen, a precursor or a large ligand, or was on Mo or a compound.", "A random 75 early fragments were searched again, about three times as hard and from another seed. In rev-vdW-DF2 that found a state over 0.1 eV lower (3% of a mean formation energy) in 6 of them, by at most 0.8 eV. The larger ones among them had had about 50 to 65 starts on PET-MAD, where later ones have 112."], "first_starts_that_became_something_else_on_PET-MAD": {"SiCl3* + H*": 1}, "adsorption_energy_eV": {"reaction": "SiHCl3(g) → SiHCl3*", "rev-vdW-DF2": -0.4, "r²SCAN+rVV10": -0.41, "optB88-vdW": -0.51, "RPBE": 0.22, "range": "0.73 eV, 190% of their mean size (0.11 eV without RPBE)", "signs": "differ, but only by RPBE's"}, "formation_energy_eV": {"reaction": "3 HCl(g) + SiH4(g) → SiHCl3* + 3 H2(g)", "rev-vdW-DF2": -2.82, "r²SCAN+rVV10": -2.95, "optB88-vdW": -3.01, "RPBE": -1.92, "range": "1.09 eV, 41% of their mean size (0.19 eV without RPBE)", "signs": "agree"}, "desorption": {"about": "Whole, by detailed balance with an ideal gas, assuming that every collision sticks with no barrier, on 15 sites a nm². It may react sooner. The adsorbate's atoms vibrate harmonically on a rigid slab, with imaginary modes and those under 50 cm⁻¹ raised to that, which understates the entropy of what is loosely bound.", "°C": [200, 300, 400], "rev-vdW-DF2_zero_point_change_on_adsorbing_eV": 0.02, "free_energy_of_adsorption_at_10_Pa_eV": {"rev-vdW-DF2": [0.79, 1.02, 1.25], "r²SCAN+rVV10": [0.78, 1.01, 1.24], "optB88-vdW": [0.68, 0.91, 1.14]}, "log10_rate_constant_per_s": {"rev-vdW-DF2": [12.2, 12.8, 13.1], "r²SCAN+rVV10": [12.2, 12.7, 13.1], "optB88-vdW": [11.1, 11.8, 12.3], "range": [1.1, 1.0, 0.8]}, "unbound_at_this_structure_or_too_weakly_bound_for_a_rate_in": ["RPBE"]}, "in_rev-vdW-DF2": {"bonded": "no bond to the slab", "bonds_to_the_slab_Å": "none, and the nearest contact is 3.73 Å", "own_bonds_Å": {"Cl1–Si2": 2.04, "Si2–H3": 1.48, "Si2–Cl4": 2.04, "Si2–Cl5": 2.05}, "bader_charge_e": -0.04, "bader_charges_e": {"Cl1": -0.75, "Si2": 2.8, "H3": -0.61, "Cl4": -0.74, "Cl5": -0.74}, "work_function_eV": {"clean": 4.94, "with_it": 4.68}, "largest_move_of_a_slab_atom_Å": 0.01, "wavenumbers_cm-1": "7 15 22 39 40 41 164 165 237 468 560 564 763 767 2236", "structure_Å": "Cl1 0.00 0.00 2.78; Si2 0.14 1.86 3.62; H3 0.17 1.74 5.09; Cl4 -1.47 2.99 3.05; Cl5 1.86 2.77 2.97"}, "doubts": ["Some of these results are doubtful; see the notes after them."], "notes_on_the_results": {"doubts": ["In DFT 3 of its 5 starts didn't stay whole, and the lowest of those became SiCl3* + H*, so this minimum may be a high and short-lived one, whose energy is no guide to how strongly the face binds it."]}, "run_times": ["a search for a fragment's poses with the learned potential PET-MAD (92 atoms): 491 s on 16 vCPUs (AMD EPYC).", "relaxations with a learned potential, and not DFT (92 atoms): 18 s on one shared H100.", "rev-vdW-DF2 relaxation of a slab, 6 runs (87 to 92 atoms): 36 to 354 s each on 16 vCPUs (AMD EPYC).", "rev-vdW-DF2 single point on a slab, with a search for lower electronic states, 3 runs (87 to 92 atoms): 24 to 328 s each on 16 vCPUs (AMD EPYC).", "r²SCAN+rVV10 single point on a slab, with a search for lower electronic states, 2 runs (87 to 92 atoms): 135 to 219 s each on 16 vCPUs (AMD EPYC).", "optB88-vdW single point on a slab, with a search for lower electronic states, 2 runs (87 to 92 atoms): 43 to 78 s each on 16 vCPUs (AMD EPYC).", "RPBE single point on a slab, with a search for lower electronic states, 2 runs (87 to 92 atoms): 48 to 75 s each on 16 vCPUs (AMD EPYC).", "rev-vdW-DF2 force constants of an adsorbate by finite differences in the DFT code (92 atoms): 605 s on 16 vCPUs (AMD EPYC)."]}